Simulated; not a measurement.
{"formula": "BaZn2InSn", "space_group": "P4/nmm", "property": "orbital make-up of the electronic states", "method": {"name": "r²SCAN, with Löwdin's projections of the states", "program": "our DFT code", "known_error": "In our tests on 61 crystals, our DFT code and VASP agreed within 0.05 eV on a centre and 1 point on a share nine times in ten, but another choice of orbitals often changes a share by 10 to 60% of itself, and typically moves a centre by 0.1 eV, or by 0.3 for an early metal's d and 0.7 for a metal's p."}, "notes": ["Our DFT code projects the states on free atoms' orbitals, made orthogonal by Löwdin's method, and our own script averages over energy, so counts and shares are approximate.", "A shell's centre is the mean energy of the middle 80% of its filled states, over all its element's atoms, and its marks are the means around their 10% and 90% points. Its count includes its share of the bonds, so a formally empty shell has one too.", "In our tests against measurement (in arXiv:1505.05245 and arXiv:2007.11150), r²SCAN put the d states of Zn and Cd 1.6 to 3.2 eV too high.", "Energies are from the Fermi level, and states are counted down to −17 eV. A shell may have gaps between its marks, so its centre is a mean and needn't be a level. Weight in a distant band can pull a mark far out, and the centre too.", "Densities of states are of both spins, and are converged to about 5%, except beside narrow peaks and in dips. Those at the Fermi level are averaged over about 0.1 eV, so beside a steep edge they take in its tail.", "The rest of the states lies in shells that aren't named, such as most elements' outer s, or in no orbital, as between the atoms. Most metals' empty p shells aren't projected on, so their neighbours' counts and shares take in part of that weight.", "The empty d shell of Ba is projected on for the shares, and not for the counts.", "The d shell of Ba is wide enough to take in part of the neighbours' states, so its weight at the Fermi level can be too high.", "These states are calculated without spin–orbit coupling, which would split Ba 5p, In 5p and Sn 5p."], "structure": {"origin_choice": 2, "cell": {"a": 4.684, "c": 11.565}, "sites": [["Ba", "2c", 0.25, 0.25, 0.2405], ["Zn", "2a", 0.75, 0.25, 0], ["Zn", "2c", 0.25, 0.25, 0.636], ["In", "2b", 0.75, 0.25, 0.5], ["Sn", "2c", 0.25, 0.25, 0.8717]], "relaxed_in": "r²SCAN", "starting_structure": "a calculated one from the Open Quantum Materials Database"}, "values": {"filled_shells": {"Ba 5p": {"electrons_per_atom": 6.0, "centre_eV": -13.69, "lower_mark_eV": -13.8, "upper_mark_eV": -13.2}, "Zn 3d": {"electrons_per_atom": 10.0, "centre_eV": -7.46, "lower_mark_eV": -7.7, "upper_mark_eV": -7.2}, "In 5s": {"electrons_per_atom": 1.4, "centre_eV": -5.28, "lower_mark_eV": -8.1, "upper_mark_eV": -1.9}, "In 5p": {"electrons_per_atom": 2.7, "centre_eV": -2.46, "lower_mark_eV": -6.9, "upper_mark_eV": -0.5}, "Sn 5s": {"electrons_per_atom": 1.7, "centre_eV": -7.45, "lower_mark_eV": -9.0, "upper_mark_eV": -3.4}, "Sn 5p": {"electrons_per_atom": 4.0, "centre_eV": -2.3, "lower_mark_eV": -5.6, "upper_mark_eV": -0.6}}, "states_at_the_fermi_level_per_eV_per_atom": 0.34, "mean_states_per_eV_per_atom_in_ranges_from_the_fermi_level": {"−1.5 to 0 eV": 0.48, "−0.3 to 0 eV": 0.34, "0 to 0.3 eV": 0.3, "0 to 1.5 eV": 0.25}, "shares_at_the_fermi_level_percent": {"Sn 5p": 30, "In 5p": 28, "Ba 5d": 22, "In 5s": 3, "Zn 3d": 1, "Sn 5s": 1, "the rest": 16}, "states_at_the_fermi_level_per_eV_per_atom_of_its_element": {"Ba 5d": 0.37, "Zn 3d": 0.011, "In 5s": 0.057, "In 5p": 0.47, "Sn 5s": 0.017, "Sn 5p": 0.5}}, "ground_state": {"method": "r²SCAN", "program": "our DFT code", "energy_above_hull_meV_per_atom": 5, "magnetic_order": "none"}, "notes_on_the_results": {"notes": ["Within 1.5 eV of the Fermi level the density of states, per eV and atom and averaged over about 0.1 eV, is highest (0.67) at −1.05 eV. It stays above half of that from −2.38 to +0.03 eV, which reaches beyond those 1.5 eV. Within 1.5 eV of the Fermi level it is lowest (0.15) at +1.05 eV."]}, "run_times": {"this_property": ["Our DFT code, r²SCAN single point with density of states, 2 runs (10 atoms, 192 k-points, 1,176-point k-mesh for the density of states): 21 s each on 16 vCPUs (AMD EPYC).", "Of these, the runs added for the analysis of the shells (methods run: r²SCAN) used 5.6 vCPU-minutes.", "Of these, the runs added for the analysis of the Fermi level (methods run: r²SCAN) used 5.6 vCPU-minutes.", "A calculation may also rest on runs that weren't added for it."]}}